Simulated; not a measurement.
{"formula": "TiGeSe3", "space_group": "P-1", "property": "refractive index and optical absorption", "method": {"name": "r²SCAN+rVV10 by independent particles, moved to HSE06's gap, without excitons, local fields, phonons or spin–orbit coupling", "program": "dft", "known_error": "We have no test on magnets, and in our tests on 54 other crystals with direct gaps over 1.2 eV, it missed the refractive index measured below the gap by 3% on average."}, "notes": ["HSE06 can hold up moments and open a false gap in a compound that is really a metal, as many with one d electron or a mixed valence are.", "The onsets share the error of HSE06's gap. In our tests on 44 magnetic insulators of 3d metals, HSE06 missed the measured gap, mostly an edge of absorption, by 0.7 eV on average, and was usually too wide.", "The remaining notes are on the crystal's structure and ground state.", "r²SCAN+rVV10 can choose the wrong magnetic order, or give one to a crystal that really has none."], "caution": "Some of these results are doubtful; see the notes after them.", "values": {"refractive_index_at_long_wavelengths": 3.4, "electronic_permittivity": 11.8, "refractive_index_at_589_nm": 2.7, "refractive_index_at_589_nm_by_polarisation": {"at 52° from a": 2.25, "at 25° from b": 3.0, "nearly perpendicular to the ab plane": 2.92}, "birefringence_at_long_wavelengths": 1.152, "birefringence_at_589_nm": 0.753, "abbe_number": null, "onset_of_direct_absorption_at_1_per_μm_eV": 1.46, "onset_above_band_gap_eV": 0.04, "onset_of_direct_absorption_at_10_per_μm_eV": 1.52, "direct_absorption_at_589_nm_per_μm": 34, "efficiency_of_an_ideal_solar_cell_0.5_μm_thick_by_direct_absorption_percent": 31.4}, "structure": {"cell": {"a": 6.35, "b": 6.358, "c": 7.46, "alpha": 64.99, "beta": 89.96, "gamma": 60.91}, "sites": [["Ti", "2i", 0.1551, 0.1542, 0.4986], ["Ge", "2i", 0.4347, 0.6246, 0.3198], ["Se", "2i", 0.0494, 0.6684, 0.2477], ["Se", "2i", 0.2301, 0.6832, 0.7636], ["Se", "2i", 0.4176, 0.0331, 0.2474]], "relaxed_in": "r²SCAN+rVV10", "starting_structure": "a calculated one from the Alexandria database"}, "ground_state": {"method": "r²SCAN+rVV10", "program": "dft", "energy_above_hull_meV_per_atom": 72, "magnetic_order": "antiferromagnetic", "kind_of_order_is_decided_in_this_method": false}, "notes_on_the_results": {"notes": ["Every transition is moved up by 1.09 eV, which makes the least direct gap 1.46 eV, as in HSE06. The band gap in HSE06 is 1.42 eV, and without phonons nothing is absorbed between the two. The spectrum's run in the DFT code moved the transitions up by 0.91 eV, and our own script moved them from there to HSE06's direct gap, keeping their dipoles and finding the change in ε₁ by the Kramers–Kronig relation.", "The transition across r²SCAN+rVV10's least direct gap is weak: its Kane energy 2|p|²/m is 0.11 eV, as a mean over polarisations. No transition at that point up to 3.0 eV higher has a mean Kane energy of 1 eV. But absorption is strong just above that gap, so the transition across the least direct gap doesn't describe the edge.", "Some polarisation reaches 1 per μm at 1.46 eV, and at 1.73 eV all of them do, a spread of 0.27 eV. The first polarisation lies at 6° from a and the last perpendicular to the ab plane, 86° apart.", "Up to 8 eV, the mean ε₂, smoothed by 0.1 eV, has peaks of 16 at 1.8 eV, 6.8 at 3.2 eV, 7.2 at 3.9 eV and 14 at 5.0 eV.", "Light of 589 nm lies above the direct gap, so the index there is the real part of a complex one, which we haven't tested and which can change fast with the wavelength. The mean index doesn't rise from 656 nm to 486, where it is 3.73 and 2.72, so it has no Abbe number.", "The mean indices, the absorption, its onsets and the efficiency are from n and k averaged over the three principal polarisations, whose permittivities are the eigenvalues of the complex tensor. The electronic permittivity is the mean of those eigenvalues in the static limit, and so needn't be the mean index squared. At 589 nm the three polarisations have indices of 2.31, 2.90 and 2.90, and coefficients 4πk/λ of 43, 55 and 2.8 per μm. The principal polarisations aren't all linear here, so their indices differ from those of linear ones, which give the birefringence. The onsets that are given for single polarisations are for linear ones, which needn't be these. Where the polarisations differ much, a real film or powder can be far from their mean, depending on its grains' size and orientation.", "Sunlight (AM1.5G) offers 32.0 mA/cm² above the band gap of 1.42 eV, of which a film 500 nm thick on a mirror, with no reflection at its front, absorbs 30.3. With only the radiative loss of a perfect absorber with that gap, a film's efficiency would be 31.4%. That is as uncertain as the absorption near the edge.", "The shift exceeds the gap that it corrects, so the strength of the absorption near the edge is uncertain. Where that absorption is strong, the index is uncertain too, even at long wavelengths. In a magnet one shift for all transitions is crude, and those within an ion's own shell, which colour many such crystals, are missing. Local fields would lower the index and the absorption most for light polarised perpendicular to its layers. In our tests on four layered semiconductors, that index less the one within the layers was 0.2 to 0.6 too high, so a large birefringence may be half the real one, and a small one many times too small or of the wrong sign.", "The HSE06 gap to which the spectrum is moved is itself unsure. Another state of the electrons lies only 1.4 meV per atom above the one that is taken, and has a gap of about 1.3 eV, so the shift hangs on a very small difference in energy.", "The remaining notes are on the crystal's structure and ground state.", "The crystal's relaxation began in space group R-3 with 10 atoms in the primitive cell, and didn't keep that symmetry.", "Another structure of this formula, one built by analogy with a form of TiGeS₃, in space group Pnma, lies 62 meV per atom below the crystal.", "The magnetic order is undecided, since the states that were compared may fill their orbitals differently.", "Calculated moments can open a gap as narrow as this crystal's in one that is really a metal, as r²SCAN's do in TaSe₂, though a real gap may also be wider."]}, "run_times": {"this_property": ["HSE06 single point with band energies (20 atoms, 18 k-points, bands at 9 k-points, spin-polarised): 3.1 min on 16 vCPUs (Intel Xeon).", "PBEsol+U single point (20 atoms, 6 k-points, spin-polarised): 27 s on 4 vCPUs (Intel Xeon).", "PBEsol+U single point (20 atoms, 6 k-points, spin-polarised): 35 s on 16 vCPUs (Intel Xeon).", "PBEsol+U search for the lowest filling of the orbitals (20 atoms, 6 k-points, spin-polarised, light settings): 13 min on 4 vCPUs (Intel Xeon).", "HSE06 single point with band energies, 2 runs (20 atoms, 18 k-points, spin-polarised): 68 min (bands at 9 k-points) and 2.4 h (bands at 7 k-points) on 16 vCPUs (Intel Xeon).", "r²SCAN+rVV10 single point with independent-particle optics (20 atoms, 90 k-points, 254 bands, k·p interpolation between the k-points, spin-polarised): 2.2 min on 16 vCPUs (AMD EPYC).", "r²SCAN+rVV10 single point with independent-particle optics (20 atoms, 90 k-points, 1 k-point for the optics, 45 empty bands, spin-polarised): 90 s on 16 vCPUs (AMD EPYC).", "Together these used 59 vCPU-hours.", "Of these, the runs added for a hybrid functional (methods run: HSE06, PBEsol+U) used 58 vCPU-hours.", "Of these, the runs added for an absorption spectrum (methods run: r²SCAN+rVV10) used 60 vCPU-minutes.", "A calculation may also rest on runs that weren't added for it."]}}